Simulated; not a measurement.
{"formula": "Li3Y2PuSe6", "space_group": "C2/m", "property": "band gap", "method": {"name": "HSE06, without phonons or spin–orbit coupling", "program": "dft", "known_error": "We have no test on such magnets, and in our tests on four magnetic dioxides of actinides HSE06 missed the measured gap by 0.3 eV on average."}, "notes": ["Whether the gap is direct is judged in the zone of the magnetic cell, which is twice as large as the crystal's primitive cell and folds its bands.", "Spin–orbit coupling, which is left out, splits a partly filled f shell, and may change this gap markedly.", "The remaining notes are on the crystal's structure and ground state.", "A partly filled 5f shell has several states in r²SCAN, and a calculation can end in one that is up to 0.1 eV per atom above the lowest, with another gap and another ranking of the magnetic orders.", "r²SCAN puts the filled 5f levels of plutonium too high and the empty ones too low, so the real gap may be much wider than r²SCAN's.", "r²SCAN can choose the wrong magnetic order, or give one to a crystal that really has none."], "caution": "The crystal's structure or ground state is in some doubt; see the notes after the results.", "values": {"band_gap_eV": 2.29, "gap_type": "indirect", "least_direct_gap_eV": 2.43, "band_gap_with_spin_orbit_eV": null}, "structure": {"cell": {"a": 7.098, "b": 12.325, "c": 6.903, "beta": 110.11}, "sites": [["Li", "2a", 0, 0, 0], ["Li", "4g", 0, 0.3324, 0], ["Y", "4h", 0, 0.1666, 0.5], ["Pu", "2d", 0, 0.5, 0.5], ["Se", "4i", 0.2457, 0, 0.7533], ["Se", "8j", 0.2464, 0.1696, 0.2475]], "relaxed_in": "r²SCAN", "starting_structure": "a calculated one from the Alexandria database"}, "ground_state": {"method": "r²SCAN", "program": "dft", "energy_above_hull_meV_per_atom": 0, "band_gap_eV": 0.98, "band_gap_with_spin_orbit_eV": 0.81, "magnetic_order": "antiferromagnetic"}, "notes_on_the_results": {"notes": ["HSE06 with spin–orbit coupling isn't set up here for magnets. The change that the coupling makes in r²SCAN would leave a gap of 2.12 eV, but what it does to this partly filled shell there needn't hold in HSE06.", "The remaining notes are on the crystal's structure and ground state.", "The ground state's moments on plutonium are the spins alone, without the orbital moments that spin–orbit coupling brings. The real moments on plutonium, and their order, may be quite different, or they may vanish.", "The ground state's band edges weren't searched for again with spin–orbit coupling, so its gap with that may be too wide."]}, "run_times": {"this_property": ["HSE06 single point with band energies, 2 runs (24 atoms, 18 k-points, bands at 10 k-points, spin-polarised): 28 to 84 min each on 32 vCPUs (Intel Xeon).", "PBEsol+U single point, 2 runs (24 atoms, 4 k-points, spin-polarised): 27 to 58 s each on 4 vCPUs (Intel Xeon).", "PBEsol+U single point (24 atoms, 4 k-points, spin-polarised): 95 s on 16 vCPUs (Intel Xeon).", "PBEsol+U search for the lowest filling of the orbitals (24 atoms, 4 k-points, spin-polarised, light settings): 6.9 min on 4 vCPUs (Intel Xeon).", "Together these used 61 vCPU-hours."]}}